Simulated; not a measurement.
{"formula": "ErCoGe2", "space_group": "Cmcm", "property": "plasma frequency and Fermi velocity", "method": {"name": "r²SCAN", "program": "Our DFT code and BoltzTraP2 26.3.1", "known_error": "In our tests on 28 metals, its plasma frequencies missed the measured ones by 13% in the median and were mostly too high, most of all in the magnets Fe and FeSn, at 1.7 and 2.6 times the measured."}, "notes": ["BoltzTraP2 interpolated the bands from 265 irreducible k-points. The sums over the Fermi surface are at 300 K, without spin–orbit coupling. The plasma frequency is Drude's, unscreened. All electrons are taken to have one mean free path λ, which isn't calculated. Correlations that make electrons heavier are left out.", "The remaining notes are on the crystal's structure and ground state.", "A real form can lie above another if it is made at high pressure or temperature. DFT can also misrank two forms, as r²SCAN puts rutile above anatase, and hcp Co above bcc.", "Er is calculated as trivalent, with its 4f electrons held in the core, so their moment and levels are left out. Its PAW file is pslibrary's, regenerated with an added f projector that was set by agreement with VASP.", "r²SCAN puts the magnetic metals Cr, Fe and Co too low in energy beside many of their compounds, so one that has been made can seem unstable, most of all where that element is among its competing phases."], "structure": {"cell": {"a": 4.078, "b": 16.43, "c": 4.095}, "sites": [["Er", "4c", 0, 0.1105, 0.25], ["Co", "4c", 0, 0.32, 0.25], ["Ge", "4c", 0, 0.4556, 0.25], ["Ge", "4c", 0, 0.7493, 0.25]], "relaxed_in": "r²SCAN", "starting_structure": "a calculated one from the Materials Project"}, "values": {"plasma_frequency_eV": 4.73, "rms_fermi_velocity_1e5_m_per_s": 6.03, "resistivity_times_mean_free_path_1e-16_ohm_m2": 13.6, "lowest_plasma_frequency_eV": 2.64, "highest_plasma_frequency_eV": 5.88, "resistivity_times_mean_free_path_along_best_axis_1e-16_ohm_m2": 9.13, "resistivity_times_mean_free_path_along_worst_axis_1e-16_ohm_m2": 40.7}, "ground_state": {"method": "r²SCAN", "program": "our DFT code", "energy_above_hull_meV_per_atom": 25, "magnetic_order_without_4f_moments": "none"}, "notes_on_the_results": {"notes": ["The plasma frequency is 5.88 eV along c, 5.05 along a and 2.64 along b, with a root mean square of 4.73. On their own k-mesh, these sums have 0.40 states per eV and atom at the Fermi level.", "The resistivity times λ is 9.13 × 10⁻¹⁶ Ω m² along c, 11.7 along a and 40.7 along b, with a harmonic mean of 13.6.", "The remaining notes are on the crystal's structure and ground state.", "Another structure of this formula, one built by analogy in space group Immm, lies 16 meV per atom below the crystal."]}, "run_times": {"this_property": ["Our DFT code, r²SCAN single point with band energies (8 atoms, 320 k-points, bands at 112 k-points): 20 s on 4 vCPUs (AMD EPYC).", "Our DFT code, r²SCAN single point with band energies, 2 runs (8 atoms, 320 k-points): 12 s (bands at 265 k-points) and 15 s (bands at 320 k-points) on 16 vCPUs (AMD EPYC).", "BoltzTraP2, band interpolation and Boltzmann transport, 2 runs (8 atoms, 5 bands): 5 s (112 irreducible k-points) and 5 s (265 irreducible k-points) on 4 vCPUs (AMD EPYC).", "Together these used 9.2 vCPU-minutes."]}}